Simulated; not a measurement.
{"formula": "CdIn2Te4", "space_group": "I-4", "property": "relaxed structure and ground state", "method": {"name": "PBEsol", "program": "VASP 6.6.1", "in_general": "The crystal is relaxed with density functional theory in VASP, a plane-wave PAW code, using PBEsol, a GGA functional, with spin. DFT starts from a learned potential's guess (PET-MAD or PET-OMat) where that lies near the starting structure, and from the starting structure too where the guess goes far. A few collinear magnetic orders are tried wherever a moment survives, and the relaxation keeps the starting symmetry unless such an order lowers it. All this is at 0 K, for perfectly ordered crystals, without zero-point energy, spin–orbit coupling, a Hubbard U or long-range dispersion forces. VASP gives the energies, forces and stresses, and our own optimiser moves the atoms and the cell, with the stress corrected for the finite cutoff.", "caveats": ["Spin–orbit coupling, which is left out, may narrow this gap. In our tests on 257 tellurides, pooled over methods from PBE and r²SCAN to hybrids and G₀W₀, it took 0.2 eV off the gap in the median, and up to 0.6."]}, "structure": {"cell": {"a": 6.25, "c": 12.371}, "sites": [["Cd", "2a", 0, 0, 0], ["In", "2b", 0, 0, 0.5], ["In", "2c", 0, 0.5, 0.25], ["Te", "8g", 0.2205, 0.277, 0.6393]], "relaxed_in": "PBEsol", "starting_structure": "a measured one from the Crystallography Open Database", "before_relaxation": {"space_group": "I-4", "cell": {"a": 6.205, "c": 12.401}, "sites": [["Cd", "2a", 0, 0, 0], ["In", "2b", 0, 0, 0.5], ["In", "2c", 0, 0.5, 0.25], ["Te", "8g", 0.24, 0.26, 0.63]]}}, "values": {"volume_Å3_per_atom": 34.52, "density_g_per_cm3": 5.86, "formation_energy_eV_per_atom": -0.319, "band_gap_eV": 0.8, "least_direct_gap_eV": 0.8, "magnetic_order": "none"}, "measured": ["Measured at an unlisted temperature: a = 6.205 Å and c = 12.401 Å (Hahn et al., Zeitschrift für anorganische und allgemeine Chemie 279, 241, 1955; COD 1537379). The relaxed volume is 1.2% larger. In the measured cell, the relaxed fractional coordinates put every atom within 0.20 Å of its measured place."], "notes_on_the_results": {"notes": ["Relaxed CdIn₂Te₄: space group I-4, 7 atoms in the primitive cell, 34.52 Å³ per atom, 5.86 g/cm³", "Neighbours: Cd has 4 Te at 2.82 Å [CdTe₄ tetrahedron, angles 105 to 112°]. In1 has 4 Te at 2.80 Å [InTe₄ tetrahedron, angles 104 to 112°]. In2 has 4 Te at 2.82 Å [InTe₄ tetrahedron, angles 104 to 122°]. Te has 2 In at 2.80 and 2.82 Å and 1 Cd at 2.82 Å.", "Formation energy: −0.319 eV per atom, from hcp Cd (space group P6_3/mmc), tetragonal In (space group I4/mmm) and trigonal Te (space group P3_121).", "Magnetism: no moments survive from a start with parallel spins.", "Band gap (PBEsol): 0.80 eV, direct, at Γ. Spin–orbit coupling, which is left out, may narrow this gap. In our tests on 257 tellurides, pooled over methods from PBE and r²SCAN to hybrids and G₀W₀, it took 0.2 eV off the gap in the median, and up to 0.6."]}, "run_times": {"this_calculation": ["VASP, PBEsol single point, 3 runs (7 atoms): from 23 s (75 k-points) to 27 s (16 k-points, spin-polarised, light settings) on 16 vCPUs (AMD EPYC), summing to 75 s.", "The learned potential PET-OMat, finite-difference Hessian to precondition DFT's relaxation (7 atoms): 6 s on 4 vCPUs (AMD EPYC).", "VASP, PBEsol relaxation (7 atoms, 36 k-points, 4 steps): 1.9 min on 16 vCPUs (AMD EPYC).", "VASP, PBEsol single point with band energies (7 atoms, 75 k-points, bands at 93 k-points): 2.0 min on 16 vCPUs (AMD EPYC).", "Together these used 81 vCPU-minutes."]}}